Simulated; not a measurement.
{"formula": "Ba2BiInSe5", "space_group": "Cmc2_1", "property": "relaxed structure and ground state", "method": {"name": "B3LYP", "program": "dft", "in_general": "The crystal is relaxed with density functional theory in a plane-wave PAW code, using B3LYP, a hybrid functional that was fitted to molecules, with a fifth of exact exchange, with spin. DFT starts from a learned potential's guess (PET-MAD or PET-OMat) where that lies near the starting structure, and from the starting structure too where the guess goes far. A few collinear magnetic orders are tried wherever a moment survives, and the relaxation keeps the starting symmetry unless such an order lowers it. All this is at 0 K, for perfectly ordered crystals, without zero-point energy, spin–orbit coupling, a Hubbard U or long-range dispersion forces. Here r²SCAN relaxes each crystal first and searches its magnetic orders. B3LYP then relaxes it again on a coarser k-mesh, and its energy is corrected to the usual mesh by the change that r²SCAN shows between the two. In HSE06, where we tested it, that leaves an error of about 2 meV per atom in an insulator, and up to 20 in a metal. Where both functionals give a crystal no moments and a gap of over 0.15 eV, and r²SCAN shows that the coarser mesh displaces its structure, that is corrected in the same way.", "caveats": ["Spin–orbit coupling, which is left out, may narrow this gap. In our tests on 266 insulators with bismuth, pooled over methods from PBE and r²SCAN to hybrids and G₀W₀, it took 0.45 eV off the gap in the median, and up to 1.7."]}, "values": {"volume_Å3_per_atom": 32.93, "density_g_per_cm3": 5.57, "formation_energy_eV_per_atom": -1.394, "band_gap_eV": 2.13, "least_direct_gap_eV": 2.37, "magnetic_order": "none"}, "structure": {"cell": {"a": 4.393, "b": 19.803, "c": 13.625}, "sites": [["Ba", "4a", 0, 0.1126, 0], ["Ba", "4a", 0, 0.1277, 0.3726], ["Bi", "4a", 0, 0.2168, 0.6583], ["In", "4a", 0, 0.4415, 0.2412], ["Se", "4a", 0, 0.0431, 0.6327], ["Se", "4a", 0, 0.2821, 0.0137], ["Se", "4a", 0, 0.3157, 0.3117], ["Se", "4a", 0, 0.3539, 0.6831], ["Se", "4a", 0, 0.4968, 0.9077]], "relaxed_in": "B3LYP", "starting_structure": "a measured one from the Crystallography Open Database", "before_relaxation": {"space_group": "Cmc2_1", "cell": {"a": 4.328, "b": 19.117, "c": 13.181}, "sites": [["Ba", "4a", 0, 0.1128, 0], ["Ba", "4a", 0, 0.1284, 0.3758], ["Bi", "4a", 0, 0.218, 0.6638], ["In", "4a", 0, 0.4408, 0.2426], ["Se", "4a", 0, 0.0444, 0.6325], ["Se", "4a", 0, 0.2837, 0.0185], ["Se", "4a", 0, 0.3123, 0.321], ["Se", "4a", 0, 0.3587, 0.6855], ["Se", "4a", 0, 0.4965, 0.9127]]}}, "measured": ["Measured at an unlisted temperature: a = 4.328 Å, b = 19.117 Å and c = 13.181 Å (Lin et al., Journal of Materials Chemistry, 2012; COD 7215114). The relaxed volume is 8.7% larger. In the measured cell, the relaxed fractional coordinates put every atom within 0.10 Å of its measured place."], "notes_on_the_results": {"notes": ["Relaxed Ba₂BiInSe₅: space group Cmc2_1, 18 atoms in the primitive cell, 32.93 Å³ per atom, 5.57 g/cm³", "Neighbours: Ba1 and Ba2 have 8 Se at 3.34 to 3.92 Å [more Se from 4.70 Å]. Bi has 6 Se at 2.74 to 3.46 Å. In has 4 Se (1 at 2.58 and 3 at 2.67 Å) [InSe₄ tetrahedron, angles 97 to 116°]. Se1 has 2 In at 2.67 Å (111° apart), 1 Bi at 3.46 Å and 2 Ba at 3.57 and 3.92 Å. Se2 has 2 Bi at 2.95 Å (96° apart) and 3 Ba (1 at 3.36 and 2 at 3.42 Å). Se3 has 1 In at 2.67 Å, 2 Bi at 3.10 Å and 3 Ba (2 at 3.66 and 1 at 3.81 Å). Se4 has 1 Bi at 2.74 Å and 4 Ba (2 at 3.39 and 2 at 3.41 Å). Se5 has 1 In at 2.58 Å and 4 Ba (2 at 3.34 and 2 at 3.42 Å). The shortest Bi–In distance is 3.99 Å.", "Formation energy: −1.394 eV per atom, from bcc Ba (space group Im-3m), rhombohedral Bi (space group R-3m), tetragonal In (space group I4/mmm) and trigonal Se (space group P3_121).", "Magnetism: no moments.", "r²SCAN had relaxed the crystal to 31.07 Å³ per atom.", "Band gap (B3LYP): 2.13 eV, indirect, from a point near k = (0.25, 1, 0) to Γ. The least direct gap is 2.37 eV, at Γ. Spin–orbit coupling, which is left out, may narrow this gap. In our tests on 266 insulators with bismuth, pooled over methods from PBE and r²SCAN to hybrids and G₀W₀, it took 0.45 eV off the gap in the median, and up to 1.7. On this structure r²SCAN's gap is 1.46 eV, and its least direct gap is 1.66 eV. Here k is in the reciprocal axes of the conventional cell."]}, "run_times": {"this_calculation": ["r²SCAN single point, 4 runs (18 atoms): from 30 s (10 k-points) to 73 s (80 k-points) on 4 vCPUs, summing to 3.5 min.", "r²SCAN relaxation (18 atoms, 20 k-points, 7 steps): 14 s on 16 vCPUs (AMD EPYC).", "B3LYP relaxation (18 atoms, 10 k-points, 8 steps): 99 s on 16 vCPUs (AMD EPYC).", "r²SCAN single point with band energies (18 atoms, 20 k-points, bands at 54 k-points): 19 s on 16 vCPUs (AMD EPYC).", "r²SCAN single point with band energies, 2 runs (18 atoms, 20 k-points): 72 s (bands at 14 k-points) and 77 s (bands at 13 k-points) on 4 vCPUs (Intel Xeon).", "B3LYP single point with band energies (18 atoms, 24 k-points, bands at 1 k-point): 75 s on 32 vCPUs (AMD EPYC).", "Together these used 99 vCPU-minutes."]}}